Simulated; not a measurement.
{"material": "MgAlSi", "structure_type": "space group Pnma", "space_group": "Pnma (62)", "method": "Plane-wave PAW DFT, on a perfect, fully ordered crystal. r²SCAN, PBEsol and RPBE each relaxed it at 0 K within its space group, and searched its primitive cell for a lower electronic or magnetic state. Each keeps its own lattice. The main method is r²SCAN, whose lattice and moments any further method takes, with no such search. Spin–orbit coupling is left out unless it's named. The linearised Boltzmann equation was solved with harmonic phonons and their couplings from density-functional perturbation theory. It leaves out thermal expansion, anharmonicity, defects, and scattering by other electrons or by spins. A mean resistivity is that of the mean conductivity. A mean free path is the Fermi surface's ρλ over the resistivity, unless it's weighted by the current.", "lab_check": "This method missed its lab check. At room temperature the main method differed from the measured phonon-limited resistivities of 10 compounds by a factor of 1.6 on average (7 too low). Studies of one compound can differ by 70%. It differed from 16 less certain values, most of which include defects' resistance, by a factor of 1.9 on average (15 too low).", "conventional_cell_by_method": {"r²SCAN": {"a_A": 6.5643, "b_A": 3.9993, "c_A": 8.0125}, "PBEsol": {"a_A": 6.5401, "b_A": 4.0167, "c_A": 8.0071}, "RPBE": {"a_A": 6.6454, "b_A": 4.0716, "c_A": 8.1125}}, "primitive_cell_in_r²SCAN": {"vectors_A": [[6.5643, 0.0, 0.0], [0.0, 3.9993, 0.0], [0.0, 0.0, 8.0125]], "fractional_sites": [["Mg", 0.0375, 0.25, 0.1739], ["Mg", 0.4625, 0.75, 0.6739], ["Mg", 0.9625, 0.75, 0.8261], ["Mg", 0.5375, 0.25, 0.3261], ["Al", 0.1395, 0.25, 0.5678], ["Al", 0.3605, 0.75, 0.0678], ["Al", 0.8605, 0.75, 0.4322], ["Al", 0.6395, 0.25, 0.9322], ["Si", 0.2588, 0.25, 0.8787], ["Si", 0.2412, 0.75, 0.3787], ["Si", 0.7412, 0.75, 0.1213], ["Si", 0.7588, 0.25, 0.6213]]}, "by_method": {"r²SCAN": {"resistivity_uohm_cm": {"295 K": {"along a": 35.4, "along b": 8.09, "along c": 10.6, "mean": 12.2}, "373 K": {"along a": 46.4, "along b": 10.6, "along c": 13.9, "mean": 16.0}, "673 K": {"along a": 86.7, "along b": 20.2, "along c": 26.2, "mean": 30.3}}, "at_295_K": {"mean_free_path_nm": {"along a": 10.8, "along b": 12.4, "along c": 12.2}, "current_weighted_mean_free_path_nm": {"along a": 11.9, "along b": 13.2, "along c": 13.4}}, "on_the_0_K_Fermi_surface": {"electron_phonon_coupling": 0.371, "transport_coupling": {"along a": 0.364, "along b": 0.365, "along c": 0.374}, "log_mean_phonon_meV": 22.2, "squared_plasma_energy_eV2": {"along a": 11.0, "along b": 48.7, "along c": 38.1}}}, "PBEsol": {"resistivity_uohm_cm": {"295 K": {"along a": 28.4, "along b": 7.38, "along c": 9.88, "mean": 11.0}, "373 K": {"along a": 37.2, "along b": 9.65, "along c": 12.9, "mean": 14.4}, "673 K": {"along a": 69.3, "along b": 18.2, "along c": 24.1, "mean": 27.1}}, "at_295_K": {"mean_free_path_nm": {"along a": 11.0, "along b": 12.9, "along c": 12.4}, "current_weighted_mean_free_path_nm": {"along a": 12.0, "along b": 13.7, "along c": 13.6}}, "on_the_0_K_Fermi_surface": {"electron_phonon_coupling": 0.346, "transport_coupling": {"along a": 0.334, "along b": 0.342, "along c": 0.344}, "log_mean_phonon_meV": 21.3, "squared_plasma_energy_eV2": {"along a": 12.5, "along b": 49.7, "along c": 37.4}}}, "RPBE": {"resistivity_uohm_cm": {"295 K": {"along a": 31.7, "along b": 8.5, "along c": 11.2, "mean": 12.6}, "373 K": {"along a": 41.3, "along b": 11.1, "along c": 14.6, "mean": 16.4}, "673 K": {"along a": 76.7, "along b": 20.9, "along c": 27.1, "mean": 30.7}}, "at_295_K": {"mean_free_path_nm": {"along a": 10.1, "along b": 11.6, "along c": 11.2}, "current_weighted_mean_free_path_nm": {"along a": 11.0, "along b": 12.3, "along c": 12.3}}, "on_the_0_K_Fermi_surface": {"electron_phonon_coupling": 0.371, "transport_coupling": {"along a": 0.357, "along b": 0.369, "along c": 0.368}, "log_mean_phonon_meV": 20.3, "squared_plasma_energy_eV2": {"along a": 12.1, "along b": 47.0, "along c": 35.7}}}}, "mean_resistivity_at_295_K": {"range_across_methods_as_percent_of_their_mean": 13.0, "over_copper's_in_the_same_functional": {"r²SCAN": 7.34, "PBEsol": 6.8, "RPBE": 6.74}}, "convergence_in_r²SCAN_at_295_K": {"meshes": {"electrons": [8, 16, 8], "phonons": [2, 4, 2], "scattering": [8, 16, 8]}, "compared_with": "only a scattering mesh of half the divisions", "largest_change_of_the_resistivity_along_an_axis_percent": -0.3}, "run_times": ["r²SCAN relaxation of the crystal, with a search for lower electronic states, in the DFT code (12 atoms): 87 s on 32 vCPUs (AMD EPYC).", "PBEsol relaxation of the crystal, with a search for lower electronic states, in the DFT code (12 atoms): 120 s on 32 vCPUs (AMD EPYC 9755).", "RPBE relaxation of the crystal, with a search for lower electronic states, in the DFT code (12 atoms): 130 s on 32 vCPUs (AMD EPYC 9755).", "r²SCAN phonons and phonon-limited resistivity, in the DFT code, 2 runs (12 atoms): 1,148 to 3,319 s each on 32 vCPUs (AMD EPYC, AMD EPYC 9755).", "PBEsol phonons and phonon-limited resistivity, in the DFT code, 2 runs (12 atoms): 1,277 to 1,795 s each on 32 vCPUs (AMD EPYC 9755).", "RPBE phonons and phonon-limited resistivity, in the DFT code, 2 runs (12 atoms): 1,039 to 1,312 s each on 32 vCPUs (AMD EPYC, AMD EPYC 9755)."]}